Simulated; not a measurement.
{"formula": "Li2B4O7", "space_group": "I4_1cd", "property": "the elastic constants, and the bulk, shear and Young's moduli", "method": {"name": "small strains, starting from the crystal as relaxed in RPBE", "program": "our DFT code", "run_in": "RPBE", "as_run": ["Our DFT code strained the relaxed crystal, in RPBE."], "by_quantity": ["bulk modulus: RPBE, Hill's mean"], "in_general": "The cell is strained slightly along each independent direction, its atoms are relaxed, and the elastic constants are read from the stresses, in the ground state's own method and magnetic order. The moduli are Hill's means for a dense polycrystal at 0 K. They say how a perfect crystal gives at first, and nothing of when it yields or breaks. Our DFT code, VASP or ABINIT gives the forces and stresses, and our own scripts fit the constants to them. Outside our DFT code they also relax the atoms, and they correct VASP's stress for its cutoff."}, "notes": ["Our DFT code strained the relaxed crystal, in RPBE."], "structure": {"cell": {"a": 9.665, "c": 11.268}, "sites": [["Li", "16b", 0.177, 0.1895, 0], ["B", "16b", 0.0418, 0.1144, 0.7581], ["B", "16b", 0.0718, 0.3304, 0.6239], ["O", "8a", 0, 0, 0.185], ["O", "16b", 0.069, 0.3486, 0.1022], ["O", "16b", 0.0815, 0.1707, 0.3257], ["O", "16b", 0.1178, 0.2242, 0.6945]], "relaxed_in": "RPBE", "starting_structure": "a measured one from the Crystallography Open Database"}, "values": {"bulk_modulus_in_GPa": 42, "shear_modulus_in_GPa": 40, "Young's_modulus_in_GPa": 92}, "notes_on_the_results": {"notes": ["Elastic constants in GPa (atoms relaxed under strains of about 1%, x along a and y in the plane of a and b): C₁₁ = 118, C₁₂ = 15.9, C₁₃ = 27.6, C₃₃ = 42.2, C₄₄ = 53.6, C₆₆ = 52.9.", "A polycrystal, by Hill's mean: bulk modulus 42.4 GPa, shear modulus 40.2 GPa, Young's modulus 91.7 GPa, Poisson's ratio 0.14."]}, "run_times": {"this_calculation": ["Our DFT code, RPBE relaxation in a fixed cell for the elastic constants, 5 runs (52 atoms, 45 k-points): from 27 s (3 steps) to 2.6 min (7 steps) on 16 vCPUs, summing to 8.0 min."]}}